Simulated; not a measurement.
{"film": "amorphous LaAlO₃", "guest": "Tl", "method": "Plane-wave PAW DFT in our DFT code, at Γ, in fixed periodic cells with one added atom of the guest. Many starts were proposed by a learned potential, and r²SCAN found every structure here, with a cutoff of 330 eV, coarse grids and a held total spin. Energies are single points at those structures, with a free spin and the program's search for lower electronic states, in r²SCAN, r²SCAN+rVV10 and PBEsol at 570 eV, and in HSE06 and DD-PBE0 at 510 eV. (The cutoffs are smooth, and the program's warnings quote their upper ends, 10% higher.) Another method may prefer another site, spin or path than r²SCAN's. DD-PBE0 is PBE0 with 1/ε∞ of exact exchange, here 0.29. A full shell with a wide gap was tested for a magnetic state only in r²SCAN. There is no spin–orbit coupling, and no thermal or zero-point term. A cell's highest filled and lowest empty Kohn–Sham levels are given where they lie at the guest, shifted for its images, which can put them outside the gap.", "cells": "The film is modelled by 6 periodic cells, with no surface, which were chosen from 8 for a low energy and a wide gap. First the learned potential PET-MAD-S 1.6 quenched them from the melt at a median rate of about 60 K/ps, with springs to keep hot anions from pairing. r²SCAN, in an earlier build of our DFT code, then aged each by keeping whichever of over 100 local disturbances lowered it, and r²SCAN+rVV10 relaxed it to zero stress. This record uses 2 of them.", "check_against_measurements": "We found no measured energy of solution or charge level to check these against. Ten ions' bonds in silica, two silicate glasses and As₂Se₃ were a mean of 3.7% from those in X-ray absorption, and mostly too long, which missed our mark of 3%. The measured ions have compensating charges nearby, which these lack, and six are in a glass of another composition.", "known_errors": "Cells scatter by a median 0.14 eV, and in 10 trials another seed's first search moved the stablest energy by a mean of 0.15 eV (each about 6% of a typical one), and at worst by 0.65 eV. In cells four times as large, 9 energies at charge +1 moved by a mean of 0.02 eV (about 1%), 16 at +2 by 0.10 eV (2%), and 10 at higher charges by 0.25 eV (5%), and at worst by 0.53 eV. About a tenth of charged sites have a potential that is centred away from the guest, and can be further off. VASP's r²SCAN, at the same structures, differed from 21 energies of solution by a mean of 0.04 eV (1.5%). A search twice as hard found a site over 0.1 eV lower for 16 of 81 charges, and ended that much higher for 3. Real films have rarer and deeper sites, and other defects, than a few small cells do, and their density may differ.", "film_alone": {"atoms_in_a_cell": {"Al": 21, "La": 21, "O": 63}, "density_g_per_cm3": 4.99, "r²SCAN_permittivity_at_Γ_as_a_median_of_three_cells": {"static": 16.14, "optical": 3.48}, "gap_at_Γ_eV": {"r²SCAN": 4.15, "r²SCAN+rVV10": 4.06, "PBEsol": 3.61, "HSE06": 5.2, "DD-PBE0": 6.3}}, "definitions": "An energy of solution is that of moving one atom from its own crystal (hcp Tl, relaxed in each semilocal method on a dense mesh), or from the vacuum, to the lowest site found in a cell. Any electrons go to or from the middle of that method's gap. A real contact sets another Fermi level, and each eV higher adds the charge × 1 eV, so a negative energy needn't mean that the metal dissolves. A charge is the whole cell's, and needn't be the guest's oxidation state. Its images are corrected by Kumagai and Oba's scheme. Charges from 0 to +3 were tried. A learned potential relaxed over 100 starts in a cell, in its voids and its bonds, and at each charge r²SCAN relaxed the lowest few and some others. In cell 1 r²SCAN also started from low sites found there for Au, Na and Y. In cell 2 r²SCAN also started from low sites found there for Ba, Y and Ag. The guest replaces no atom, so a slow reaction with the film could end lower. A charge has values only if r²SCAN leaves no loose electron, hole or spin in the film in at least half of the cells, though the film's own bonds may take up or give a pair of electrons. A level under 0 or over the gap lies in a band. Two of the film's atoms count as bonded up to 0.33 Å over their covalent radii's sum, unless both are Si, Ge, B or P and they share two or more N, O or C neighbours. A bond is listed as broken or made only if their distance also changes by over 0.5 Å, and a metal's contacts with metals, Si or Ge aren't listed.", "stablest_charge_at_mid-gap": {"r²SCAN": "+1", "r²SCAN+rVV10": "+1", "PBEsol": "+1", "HSE06": "+1", "DD-PBE0": "+1"}, "its_mean_energy_of_solution_eV": {"from_its_crystal": {"r²SCAN": 0.47, "r²SCAN+rVV10": 0.2, "PBEsol": 0.29}, "from_the_free_atom": {"r²SCAN": -1.61, "r²SCAN+rVV10": -2.16, "PBEsol": -2.09, "HSE06": -1.34, "DD-PBE0": -1.43}}, "references'_moments_μB": {"the_free_atom": 1.0}, "mean_charge_levels_over_the_valence_edge_eV": {"r²SCAN": {"+3/+1": 0.81, "+1/0": 3.65}, "r²SCAN+rVV10": {"+3/+1": 0.8, "+1/0": 3.63}, "PBEsol": {"+3/+1": 0.58, "+1/0": 3.31}, "HSE06": {"+3/+1": 1.57, "+1/0": 4.36}, "DD-PBE0": {"+3/+1": 2.19, "+1/0": 4.98}}, "methods_agree_on": {"the_stablest_charge": true, "the_sign_from_its_crystal": true, "the_sign_from_the_free_atom": true}, "by_charge": {"0": {"mean_from_its_crystal_eV": {"r²SCAN": 2.05, "r²SCAN+rVV10": 1.79, "PBEsol": 1.79}, "mean_from_the_free_atom_eV": {"r²SCAN": -0.03, "r²SCAN+rVV10": -0.56, "PBEsol": -0.59, "HSE06": 0.42, "DD-PBE0": 0.4}, "r²SCAN_lowest_sites": {"cell 1": {"from_its_crystal_eV": 2.45, "film's_bonds_changed": {"broken": {"Al–O": 2, "La–O": 11}, "made": {"La–O": 16}}, "neighbours_Å": "O 2.33, La 3.33", "guest's_Bader_charge_e": 0.21, "cell's_moment_μB": 1.0, "guest's_Hirshfeld_moment_μB": 0.35, "atoms_within_3.6_Å_of_the_guest_xyz": "O -0.89 -1.64 -1.40; O 0.18 -0.10 2.75; O 1.62 -2.10 0.89; O -1.29 1.35 -2.26; Al 1.53 -1.17 2.39; O -1.24 2.38 1.51; O -3.23 0.33 -0.14; La 0.90 2.40 2.12; O 0.66 3.02 -1.28; La 0.63 -1.16 -3.13; O 1.75 1.27 -2.70; Al 0.20 2.13 -2.73; La -2.17 -0.99 2.55; O 2.80 0.03 2.11; Al -1.78 -2.95 -0.69; La 3.49 -0.51 -0.14; La -2.33 2.70 -0.42"}, "cell 2": {"from_its_crystal_eV": 1.66, "film's_bonds_changed": {"broken": {"Al–O": 6, "La–O": 34}, "made": {"Al–O": 10, "La–O": 31}}, "neighbours_Å": "O 2.66", "guest's_Bader_charge_e": 0.15, "cell's_moment_μB": 1.0, "guest's_Hirshfeld_moment_μB": 0.37, "atoms_within_3.6_Å_of_the_guest_xyz": "O 0.51 -2.51 0.71; O -2.04 -0.08 1.92; O 2.35 -0.40 -1.75; O -0.59 2.83 0.65; O 2.38 1.89 0.53; O -0.13 0.16 -3.27; Al 1.16 3.05 1.02; La 2.62 -2.21 -0.14; La -0.45 -2.03 2.77; O 0.41 0.06 3.47; Al 1.45 -0.74 -3.18"}}}, "+1": {"mean_from_its_crystal_eV": {"r²SCAN": 0.47, "r²SCAN+rVV10": 0.2, "PBEsol": 0.29}, "mean_from_the_free_atom_eV": {"r²SCAN": -1.61, "r²SCAN+rVV10": -2.16, "PBEsol": -2.09, "HSE06": -1.34, "DD-PBE0": -1.43}, "r²SCAN_lowest_sites": {"cell 1": {"from_its_crystal_eV": 0.66, "charge_correction_in_that_eV": 0.02, "film's_bonds_changed": {"broken": {"Al–O": 2, "La–O": 11}, "made": {"La–O": 15}}, "neighbours_Å": "O 2.31, O 2.61, La 3.28, La 3.56", "guest's_Bader_charge_e": 0.67, "cell's_moment_μB": 0, "highest_filled_level": {"over_the_film's_valence_edge_eV": 0.18, "share_on_the_guest": 0.26}, "atoms_within_3.6_Å_of_the_guest_xyz": "O -0.98 -1.73 -1.18; O -0.12 -0.45 2.57; O -1.36 1.18 -2.15; O 1.57 -2.29 0.92; O -1.32 2.14 1.50; Al 1.36 -1.38 2.39; O 0.61 2.85 -1.18; O -3.21 0.07 0.05; O 1.65 1.05 -2.57; La 0.81 2.37 2.11; Al 0.12 1.96 -2.63; O 2.59 -0.12 2.17; La 0.49 -1.38 -3.10; O 2.81 2.05 0.23; O 2.55 -1.66 -1.84; La 3.48 -0.75 -0.02"}, "cell 2": {"from_its_crystal_eV": 0.29, "charge_correction_in_that_eV": 0.09, "film's_bonds_changed": {"broken": {"Al–O": 6, "La–O": 32}, "made": {"Al–O": 10, "La–O": 29}}, "neighbours_Å": "O 2.46, O 2.63", "guest's_Bader_charge_e": 0.65, "cell's_moment_μB": 0, "atoms_within_3.6_Å_of_the_guest_xyz": "O 0.71 -2.16 0.92; O 1.97 1.61 0.67; O 2.37 -0.44 -1.54; O -2.02 -0.06 2.12; O -0.13 0.15 -3.01; O -0.72 2.93 0.92; Al 1.48 -0.74 -2.99; Al 1.05 3.02 1.21; Al -1.76 -0.65 -2.94; O -3.01 -0.44 -1.74"}}}, "+2": {"mean_from_its_crystal_eV": {"r²SCAN": 2.22, "r²SCAN+rVV10": 1.89, "PBEsol": 1.97}, "mean_from_the_free_atom_eV": {"r²SCAN": 0.14, "r²SCAN+rVV10": -0.46, "PBEsol": -0.42, "HSE06": 0.3, "DD-PBE0": 0.16}, "r²SCAN_lowest_sites": {"cell 1": {"from_its_crystal_eV": 2.13, "charge_correction_in_that_eV": 0.25, "film's_bonds_changed": {"broken": {"Al–O": 2, "La–O": 10}, "made": {"La–O": 14}}, "neighbours_Å": "O 2.24, O 2.34, O 2.48, O 2.55, O 2.62", "guest's_Bader_charge_e": 1.04, "cell's_moment_μB": 1.0, "guest's_Hirshfeld_moment_μB": 0.33, "highest_filled_level": {"over_the_film's_valence_edge_eV": 0.44, "share_on_the_guest": 0.34}, "lowest_empty_level": {"over_the_film's_valence_edge_eV": 1.22, "share_on_the_guest": 0.35}, "atoms_within_3.6_Å_of_the_guest_xyz": "O -0.37 -1.78 -1.32; O 0.32 -0.64 2.22; O -0.71 2.06 1.18; O -2.54 -0.02 -0.10; O -0.75 1.11 -2.25; Al 1.89 -1.43 2.15; O 2.19 -2.32 0.69; O 1.24 2.79 -1.28; La 1.45 2.44 1.82; La -2.06 2.64 -0.58; Al 0.72 1.91 -2.73; Al -1.26 -3.20 -0.80; La -2.36 -0.66 -2.56; La -1.90 -1.53 2.60"}, "cell 2": {"from_its_crystal_eV": 2.31, "charge_correction_in_that_eV": 0.36, "film's_bonds_changed": {"broken": {"Al–O": 6, "La–O": 29}, "made": {"Al–O": 10, "La–O": 29}}, "neighbours_Å": "O 2.20, O 2.27, O 2.60", "guest's_Bader_charge_e": 0.96, "cell's_moment_μB": 1.0, "guest's_Hirshfeld_moment_μB": 0.32, "lowest_empty_level": {"over_the_film's_valence_edge_eV": 0.44, "share_on_the_guest": 0.34}, "atoms_within_3.6_Å_of_the_guest_xyz": "O 0.57 -1.94 0.88; O 1.53 1.58 0.57; O 2.08 -0.43 -1.50; O -0.39 0.22 -2.91; O -2.23 -0.01 2.03; Al 1.22 -0.66 -2.98; O -1.02 3.01 0.88; Al 0.73 3.07 1.15; La 2.79 -2.21 -0.07; O 0.18 0.10 3.59"}}}, "+3": {"mean_from_its_crystal_eV": {"r²SCAN": 3.01, "r²SCAN+rVV10": 2.66, "PBEsol": 2.74}, "mean_from_the_free_atom_eV": {"r²SCAN": 0.93, "r²SCAN+rVV10": 0.31, "PBEsol": 0.35, "HSE06": 0.73, "DD-PBE0": 0.48}, "r²SCAN_lowest_sites": {"cell 1": {"from_its_crystal_eV": 2.99, "charge_correction_in_that_eV": 0.67, "film's_bonds_changed": {"broken": {"Al–O": 1, "La–O": 7}, "made": {"La–O": 12}}, "neighbours_Å": "O 2.12, O 2.17, O 2.18, O 2.24, O 2.47", "guest's_Bader_charge_e": 1.54, "cell's_moment_μB": 0, "lowest_empty_level": {"over_the_film's_valence_edge_eV": 1.98, "share_on_the_guest": 0.35}, "atoms_within_3.6_Å_of_the_guest_xyz": "O 0.13 -1.67 -1.31; O -0.20 1.95 0.93; O 0.66 -0.75 1.94; O -2.22 -0.01 -0.28; O -0.26 1.13 -2.18; La -1.68 2.77 -0.73; Al 2.32 -1.32 1.99; Al -0.79 -3.14 -0.92; La -1.91 -0.57 -2.72; La -1.44 -1.77 2.66; Al 1.18 1.96 -2.75; O -1.63 -3.13 0.64"}, "cell 2": {"from_its_crystal_eV": 3.04, "charge_correction_in_that_eV": 0.82, "film's_bonds_changed": {"broken": {"La–O": 16}, "made": {"La–O": 10}}, "neighbours_Å": "O 2.10, O 2.16, O 2.24, O 2.31, O 2.46", "guest's_Bader_charge_e": 1.53, "cell's_moment_μB": 0, "lowest_empty_level": {"over_the_film's_valence_edge_eV": 2.53, "share_on_the_guest": 0.28}, "atoms_within_3.6_Å_of_the_guest_xyz": "O -0.89 -1.90 0.05; O 2.04 0.65 -0.27; O -0.23 0.76 -2.10; O -0.15 1.67 1.58; O -2.32 0.79 0.18; O 1.68 -1.42 1.64; Al -1.81 1.18 1.81; Al 2.87 -0.63 0.59; Al -0.13 -0.44 -3.38; O 0.37 -2.03 -2.82; La -3.19 -1.46 0.39; O -2.31 -0.31 2.65"}}}}, "run_times": ["the guest's starting places, by geometry alone, 2 runs: 6 to 9 s each on 4 vCPUs (AMD EPYC 9755).", "relaxations with a learned potential, and not DFT, 16 runs (106 atoms): 5 to 19 s each on one shared H100.", "relaxations at each charge, in r²SCAN at the searches' cutoff, in our DFT code, 2 runs (106 atoms): 85 to 87 s each on one H100.", "relaxations at each charge, in r²SCAN at the searches' cutoff, in our DFT code, 9 runs (106 atoms): 223 to 923 s each on 4 vCPUs (AMD EPYC 9755).", "single points in r²SCAN, then r²SCAN+rVV10, then PBEsol, with the search for lower states, in our DFT code, 10 runs (105 to 106 atoms): 85 to 520 s each on 8 vCPUs (AMD EPYC, AMD EPYC 9755, Intel Xeon).", "single points in HSE06, then DD-PBE0, with the search for lower states, in our DFT code, 2 runs (105 atoms): 16 to 19 s each on one H200.", "relaxations of the film with the guest taken out, in r²SCAN at the searches' cutoff, in our DFT code, 5 runs (105 atoms): 249 to 665 s each on 4 vCPUs (AMD EPYC 9755).", "single points in r²SCAN, with the search for lower states, in our DFT code, 5 runs (105 atoms): 71 to 349 s each on 8 vCPUs (AMD EPYC 9755).", "single points in HSE06, then DD-PBE0, with the search for lower states, in our DFT code, 8 runs (106 atoms): 16 to 41 s each on one H100.", "the free atom in r²SCAN, in our DFT code (1 atoms): 1,729 s on 8 vCPUs (Intel Xeon).", "the free atom in r²SCAN+rVV10, in our DFT code (1 atoms): 663 s on 8 vCPUs (AMD EPYC).", "the free atom in PBEsol, in our DFT code (1 atoms): 1,357 s on 8 vCPUs (Intel Xeon).", "the free atom in HSE06, in our DFT code (1 atoms): 475 s on 8 vCPUs (Intel Xeon).", "the free atom in DD-PBE0, in our DFT code (1 atoms): 430 s on 8 vCPUs (AMD EPYC 9755).", "the guest's own crystal, relaxed in r²SCAN, in our DFT code (2 atoms): 27 s on 8 vCPUs (AMD EPYC).", "the guest's own crystal, relaxed in r²SCAN+rVV10, in our DFT code (2 atoms): 35 s on 8 vCPUs (Intel Xeon).", "the guest's own crystal, relaxed in PBEsol, in our DFT code (2 atoms): 21 s on 8 vCPUs (Intel Xeon)."]}